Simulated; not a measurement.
{"formula": "MgZnSi2O6", "space_group": "C2/c", "property": "relaxed structure and formation energy", "method": {"name": "r²SCAN", "program": "dft", "known_error": "On oxides and halides in our tests, it missed measured formation enthalpies by 0.07 eV per atom and volumes by 1% on average. Its competing phases and elements may have used any of our builds. Put on one zero, their energies agreed within 0.13 meV per atom in nine of ten, but about one magnetic run in fifty ended in another state."}, "notes": ["A learned potential took the relaxation's first steps, and DFT finished it. No distortion of lower symmetry was looked for, except any that an order of spins or orbitals brings, so the crystal may be unstable against one.", "The hull is built from a list of measured and predicted phases of these elements, in the same method. Most of those were relaxed by a learned potential and then loosely by DFT, which in a few left the potential's cell as it was.", "A label such as O1 counts that element's sites, in the structure's order.", "The formation energy is relative to hcp Mg, hcp Zn, diamond Si and O₂ molecules.", "Our list of phases has no other structure of this formula, so none was compared.", "The gap in r²SCAN is typically 20 to 30% too narrow, by our tests."], "values": {"formation_energy_eV_per_atom": -2.774, "energy_above_hull_meV_per_atom": 5, "cohesive_energy_eV_per_atom": 5.73, "band_gap_eV": 4.73, "gap_is_direct": false, "least_direct_gap_eV": 4.9, "density_g_per_cm3": 3.69, "volume_Å3_per_atom": 10.87, "magnetic_order": "none", "dimensions_of_bonding": 3, "is_polar": false, "nearest_neighbours_Å": {"Si–O": 1.61, "Zn–O": 1.93, "Mg–O": 2.03}, "neighbours": {"Mg": "6 O (2 at 2.03, 2 at 2.08 and 2 at 2.22 Å) [MgO₆ octahedron, angles 82 to 101°]", "Zn": "4 O (2 at 1.93 and 2 at 2.03 Å) [ZnO₄, with angles of 89, 92, 98 and 170°]", "Si": "4 O (1 at 1.61, 2 at 1.63 and 1 at 1.64 Å) [SiO₄ tetrahedron, angles 107 to 117°]", "O1": "1 Si at 1.61 Å, 1 Zn at 1.93 Å and 1 Mg at 2.08 Å", "O2": "1 Si at 1.63 Å, 1 Zn at 2.03 Å and 2 Mg at 2.03 and 2.22 Å", "O3": "2 Si at 1.63 and 1.64 Å (139° apart)"}, "shortest_distances_of_other_pairs_Å": {"Mg–Zn": 2.92, "Zn–Si": 3.04, "Si–Si": 3.06, "Mg–Mg": 3.21, "Mg–Si": 3.24}, "lowest_mixture_of_other_formulas": [{"formula": "MgSiO3", "space_group": "P2_1/c", "share_of_atoms": 0.5, "formation_energy_eV_per_atom": -3.069, "structure_is_from": "the Materials Project"}, {"formula": "Zn2SiO4", "space_group": "R-3", "share_of_atoms": 0.35, "formation_energy_eV_per_atom": -2.263, "structure_is_from": "the Materials Project"}, {"formula": "SiO2", "space_group": "P3_221", "share_of_atoms": 0.15, "formation_energy_eV_per_atom": -3.021, "structure_is_from": "the Materials Project"}], "energy_above_that_mixture_meV_per_atom": 5}, "structure": {"cell": {"a": 9.684, "b": 9.083, "c": 5.282, "beta": 110.6}, "sites": [["Mg", "4e", 0, 0.1005, 0.25], ["Zn", "4e", 0, 0.7614, 0.25], ["Si", "8f", 0.1971, 0.4144, 0.2306], ["O", "8f", 0.12, 0.2574, 0.1273], ["O", "8f", 0.1232, 0.0832, 0.65], ["O", "8f", 0.1425, 0.4733, 0.472]], "relaxed_in": "r²SCAN", "before_relaxation": {"source": "a calculated one from the Alexandria database", "space_group": "C2/c", "cell": {"a": 9.87, "b": 9.233, "c": 5.363, "beta": 111.32}, "sites": [["Mg", "4e", 0, 0.1034, 0.25], ["Zn", "4e", 0, 0.7633, 0.25], ["Si", "8f", 0.1979, 0.4149, 0.2267], ["O", "8f", 0.1195, 0.2588, 0.1289], ["O", "8f", 0.1229, 0.0835, 0.6492], ["O", "8f", 0.1441, 0.4778, 0.4629]]}}, "notes_on_the_results": {"notes": ["Through its 6 O, Mg shares edges with 2 Mg and 3 Zn, and corners with 6 Si. Through its 4 O, Zn shares edges with 3 Mg, and corners with 4 Si. Through its 4 O, Si shares corners with 3 Mg, 2 Zn and 2 Si (Si–O–Si 139°).", "No moments survive from a start with parallel spins.", "The band gap is indirect, from the zone-boundary point k = (0.5, 0.5, −0.5) to Γ. The least direct gap lies at Γ. Here k is in the reciprocal axes of the conventional cell."]}, "run_times": {"relaxation_and_ground_state": ["The learned potential PET-MAD, first guess at the structure, which DFT may not use (20 atoms): 12 s on 4 vCPUs (AMD EPYC).", "r²SCAN single point (20 atoms, 45 k-points, spin-polarised): 15 s on 4 vCPUs (AMD EPYC).", "r²SCAN single point (20 atoms, 175 k-points): 8 s on 16 vCPUs (AMD EPYC).", "r²SCAN relaxation (20 atoms, 45 k-points, 6 steps): 8 s on 16 vCPUs (AMD EPYC).", "r²SCAN single point with band energies (20 atoms, 45 k-points, bands at 106 k-points): 12 s on 16 vCPUs (AMD EPYC).", "r²SCAN single point with band energies (20 atoms, 45 k-points, bands at 30 k-points): 16 s on 4 vCPUs (AMD EPYC).", "Together these used 10 vCPU-minutes."]}}